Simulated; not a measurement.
{"material": "amorphous In₅₈Ga₂₆Zn₁₁Zr₅ oxide", "family": "amorphous oxide semiconductors", "design": {"base": "In", "second": "Ga", "second_percent": 26, "third": "Zn", "third_percent": 11, "fourth": "Zr", "fourth_percent": 5}, "nominal_atomic_percent": {"Ga": 10.53, "In": 23.48, "O": 59.51, "Zn": 4.45, "Zr": 2.02}, "method": "One cell of this glass, which learned potentials quenched from the melt and DFT then relaxed. One cell's values scatter about the glass's. Springs kept the hot anions from pairing. So fast a quench leaves more disorder than a real glass has, and the composition may really crystallise or unmix. VASP then calculated the cells in r²SCAN+rVV10 at one k-point, without spin. A cell counts as relaxed if no force is over 0.15 eV/Å. A learned potential proposes how the ions follow a strain or a field, and directions in which it slides are pinned. That can leave one cell's modulus a fifth too high. The moduli are Voigt's averages, an upper bound. Neighbours are counted within 1.32 times the cation's usual distance to its three nearest anions, and their means are over the cations. The mean bond length averages each kind of bond's median. The formation energy is from the elements' crystals and molecules, whose runs had their own cutoff and k-meshes, with no correction. The electrons' responses are plain r²SCAN's. ε∞ is from our DFT code, by perturbation theory on a 3×3×3 mesh, with the cells as VASP had relaxed them. The ions' part of κ is VASP's, with Born charges from a finite field at one k-point. The spectrum is VASP's, of independent electrons on a 3×3×3 mesh, with the empty bands raised by HSE06's shift. Tauc's line is fitted where α is 30,000 to 200,000 per cm, and no gap is given where it ends well below the cells' lowest transitions. The index is at 633 nm, from our DFT code's ε∞, with that spectrum's dispersion.", "check_against_measurements": {"summary": "Against measurements on dense films and bulk glasses of oxides and oxynitrides, this method's mean error, and its root-mean-square error in a change, were: density 1% low and 5% (45 cases); Young's modulus 18% low and 21% (29 cases); index 1% high and 3% (34 cases); dielectric constant κ 3% low and 37% (76 cases); Tauc gap 13% low and 23% (31 cases, and 1 with no value). Over amorphous materials of all sorts, they were 1% high and 2% for 50 bond lengths, and 1% high and 13% for 53 coordination numbers. No formation energy or thermal conductivity was compared. Those cases had ε∞ from VASP's finite field at one k-point, so the index and κ with our DFT code's ε∞ haven't been compared with measurements.", "properties": {"density": {"bar": "met", "least_change_taken_as_resolved": "12%"}, "Young's modulus": {"bar": "missed, with an error in a change of 21% (23% among films), against a bar of 11% and 64% for predicting no change", "least_change_taken_as_resolved": "26%"}, "refractive index": {"bar": "missed, with an error in a change of 4.1% among films, against a bar of 3.5% and 19% for predicting no change", "least_change_taken_as_resolved": "7%"}, "dielectric constant κ": {"bar": "missed, with an error in a change of 37% (45% among films), against a bar of 15% and 90% for predicting no change", "least_change_taken_as_resolved": "57%"}, "mean bond length": {"bar": "missed, with an error in a change of 2.7% among films, against a bar of 2% and 22% for predicting no change", "least_change_taken_as_resolved": "4%"}, "mean coordination number": {"bar": "missed, with an error in a change of 13% (15% among films), against a bar of 10% and 69% for predicting no change", "least_change_taken_as_resolved": "17%"}}}, "atoms_in_the_cell": {"Ga": 11, "In": 23, "O": 59, "Zn": 4, "Zr": 2}, "density_g_per_cm3": 6.09, "youngs_modulus_gpa": 99.056, "mean_coordination": 5.125, "mean_bond_length_angstrom": 2.078, "formation_energy_ev_per_atom": -1.906, "static_dielectric_constant": 13.489, "refractive_index": 2.082, "bulk_modulus_gpa": 88.751, "shear_modulus_gpa": 37.693, "electronic_dielectric_constant": 4.127, "hse06_gap_between_levels_at_gamma_ev": 2.453, "failures": [], "structure_from_the_learned_potential": {"cubic_cell_side_angstrom": 10.97, "positions_angstrom": {"Ga": [[4.294, 6.874, 8.968], [1.127, 8.216, 5.745], [9.986, 6.23, 10.022], [6.215, 10.96, 1.75], [7.189, 6.448, 9.636], [4.588, 0.324, 8.675], [7.458, 3.556, 10.907], [9.304, 6.921, 6.961], [3.334, 1.17, 0.927], [1.847, 6.035, 10.954], [8.907, 1.242, 0.998]], "In": [[0.206, 5.179, 5.16], [3.754, 2.118, 5.356], [3.891, 8.746, 6.215], [6.803, 8.835, 7.243], [2.649, 3.978, 7.851], [2.202, 4.234, 2.634], [3.099, 7.532, 2.948], [7.561, 0.968, 8.454], [4.089, 4.312, 10.865], [2.389, 9.467, 0.323], [6.03, 3.827, 7.791], [0.107, 6.825, 2.234], [1.399, 10.395, 3.345], [0.153, 1.77, 4.831], [5.024, 5.211, 4.892], [1.199, 8.175, 8.589], [1.546, 0.467, 7.946], [7.897, 5.915, 2.414], [0.548, 3.183, 10.926], [5.703, 2.883, 2.727], [8.322, 8.889, 1.307], [8.109, 4.081, 5.225], [7.483, 0.788, 4.375]], "O": [[2.001, 4.515, 9.851], [0.273, 1.834, 9.339], [9.263, 10.634, 8.463], [4.132, 3.978, 6.351], [0.833, 4.041, 6.879], [10.412, 2.188, 1.453], [9.266, 7.587, 2.54], [5.774, 1.967, 4.683], [6.636, 9.796, 0.43], [1.886, 0.197, 1.491], [4.752, 1.024, 2.074], [9.461, 5.016, 6.615], [7.896, 0.273, 6.293], [8.151, 1.916, 10.387], [3.378, 10.292, 7.639], [1.135, 9.963, 9.667], [5.603, 1.946, 8.557], [2.377, 8.959, 4.608], [10.766, 1.396, 6.845], [5.74, 3.499, 0.718], [10.13, 4.411, 9.643], [8.704, 8.599, 6.27], [1.346, 8.549, 2.103], [7.087, 4.619, 9.468], [3.238, 5.783, 1.241], [0.671, 3.526, 3.912], [8.473, 4.304, 1.252], [6.593, 7.516, 2.253], [10.464, 7.05, 8.429], [7.738, 7.107, 8.054], [10.687, 7.147, 5.53], [6.653, 4.594, 3.583], [0.353, 7.107, 0.001], [3.68, 0.236, 10.335], [2.935, 1.932, 7.463], [3.923, 3.735, 3.646], [8.225, 2.816, 7.514], [5.73, 9.381, 5.503], [6.615, 5.043, 6.256], [2.166, 1.071, 4.537], [8.484, 6.946, 10.855], [0.658, 4.89, 1.299], [2.762, 7.448, 9.891], [7.124, 10.077, 3.148], [0.621, 9.58, 6.979], [4.342, 4.958, 8.858], [9.003, 2.372, 4.366], [5.559, 6.92, 10.321], [1.597, 6.121, 3.638], [9.431, 5.129, 3.778], [7.421, 1.466, 2.122], [2.716, 2.908, 0.878], [4.536, 7.134, 4.387], [10.578, 10.705, 4.476], [6.194, 10.331, 8.543], [2.304, 7.409, 6.947], [3.96, 8.881, 1.589], [9.535, 10.508, 0.712], [5.036, 7.612, 7.539]], "Zn": [[10.383, 10.852, 9.98], [9.794, 3.551, 2.664], [6.152, 8.474, 3.889], [5.494, 8.195, 0.743]], "Zr": [[10.134, 3.261, 7.916], [9.674, 10.362, 6.458]]}}, "structure_relaxed_by_dft": {"cubic_cell_side_angstrom": 10.935, "positions_angstrom": {"Ga": [[4.254, 6.874, 8.907], [1.145, 8.157, 5.734], [9.926, 6.192, 10.001], [6.178, 10.92, 1.717], [7.141, 6.447, 9.608], [4.54, 0.36, 8.627], [7.458, 3.545, 10.855], [9.259, 6.884, 6.92], [3.317, 1.194, 0.924], [1.825, 6.04, 0.002], [8.896, 1.242, 1.002]], "In": [[0.217, 5.146, 5.148], [3.763, 2.091, 5.342], [3.889, 8.728, 6.181], [6.791, 8.844, 7.2], [2.643, 3.964, 7.833], [2.209, 4.23, 2.629], [3.107, 7.509, 2.933], [7.531, 0.961, 8.419], [4.117, 4.372, 10.833], [2.389, 9.455, 0.318], [6.012, 3.825, 7.757], [0.093, 6.809, 2.268], [1.401, 10.352, 3.335], [0.156, 1.758, 4.819], [5.006, 5.2, 4.874], [1.169, 8.137, 8.582], [1.53, 0.459, 7.93], [7.873, 5.894, 2.4], [0.567, 3.176, 10.893], [5.703, 2.877, 2.716], [8.282, 8.862, 1.32], [8.075, 4.048, 5.205], [7.466, 0.757, 4.351]], "O": [[1.984, 4.539, 9.812], [0.277, 1.821, 9.308], [9.22, 10.561, 8.424], [4.109, 3.96, 6.319], [0.834, 4.001, 6.854], [10.411, 2.172, 1.457], [9.221, 7.576, 2.573], [5.783, 1.965, 4.686], [6.61, 9.754, 0.394], [1.87, 0.215, 1.496], [4.727, 1.027, 2.087], [9.433, 4.976, 6.594], [7.863, 0.251, 6.274], [8.152, 1.9, 10.335], [3.345, 10.241, 7.606], [1.119, 9.935, 9.641], [5.591, 1.963, 8.551], [2.381, 8.925, 4.595], [10.726, 1.369, 6.827], [5.736, 3.499, 0.709], [10.081, 4.366, 9.628], [8.652, 8.545, 6.183], [1.347, 8.516, 2.093], [7.083, 4.614, 9.417], [3.236, 5.804, 1.262], [0.689, 3.498, 3.895], [8.468, 4.288, 1.247], [6.55, 7.473, 2.24], [10.425, 6.985, 8.394], [7.719, 7.123, 8.044], [10.657, 7.11, 5.499], [6.632, 4.589, 3.568], [0.321, 7.108, 0.003], [3.657, 0.24, 10.303], [2.961, 1.908, 7.49], [3.922, 3.707, 3.631], [8.185, 2.804, 7.461], [5.713, 9.405, 5.459], [6.599, 5.051, 6.231], [2.166, 1.034, 4.569], [8.429, 6.918, 10.859], [0.653, 4.891, 1.307], [2.751, 7.462, 9.879], [7.123, 10.027, 3.102], [0.607, 9.52, 6.959], [4.33, 4.955, 8.806], [8.984, 2.344, 4.353], [5.49, 6.851, 10.309], [1.614, 6.098, 3.653], [9.412, 5.116, 3.769], [7.39, 1.468, 2.107], [2.726, 2.942, 0.862], [4.524, 7.126, 4.397], [10.532, 10.664, 4.444], [6.145, 10.312, 8.505], [2.315, 7.352, 6.957], [3.959, 8.9, 1.61], [9.503, 10.461, 0.724], [5.046, 7.598, 7.494]], "Zn": [[10.332, 10.819, 9.948], [9.787, 3.542, 2.656], [6.128, 8.448, 3.869], [5.456, 8.164, 0.731]], "Zr": [[10.097, 3.233, 7.891], [9.648, 10.299, 6.412]]}}, "run_times": ["r²SCAN response to a field in our DFT code, 4 runs (99 to 101 atoms): 27 to 36 s each on one H100."]}